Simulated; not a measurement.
{"formula": "HfCu2Zn3", "space_group": "P6/mmm", "property": "relaxed structure and formation energy", "method": {"name": "r²SCAN", "program": "dft", "known_error": "On alloys and other crystals with few anions or none in our tests, it missed measured formation enthalpies by 0.05 eV per atom and volumes by 1.5% on average. Its competing phases and elements may have used any of our builds. Put on one zero, their energies agreed within 0.13 meV per atom in nine of ten, but about one magnetic run in fifty ended in another state."}, "notes": ["A learned potential took the relaxation's first steps, and DFT finished it. No distortion of lower symmetry was looked for, except any that an order of spins or orbitals brings, so the crystal may be unstable against one.", "The values with spin–orbit coupling rest on a further run, with no atom moved. All the others leave it out.", "The hull is built from a list of measured and predicted phases of these elements, in the same method. Most of those were relaxed by a learned potential and then loosely by DFT, which in a few left the potential's cell as it was.", "In our tests the cohesive energies of 22 transition metals missed by 0.4 eV per atom on average, and a compound carries its elements' errors in proportion.", "The states at the Fermi level are averaged over about 0.1 eV.", "The formation energy is relative to hcp Hf, fcc Cu and hcp Zn.", "Our list of phases has no other structure of this formula, so none was compared."], "structure": {"cell": {"a": 4.916, "c": 4.099}, "sites": [["Hf", "1a", 0, 0, 0], ["Cu", "2c", "1/3", "2/3", 0], ["Zn", "3g", 0.5, 0, 0.5]], "relaxed_in": "r²SCAN", "before_relaxation": {"source": "a calculated one from the Alexandria database", "space_group": "P6/mmm", "cell": {"a": 4.96, "c": 4.185}, "sites": [["Hf", "1a", 0, 0, 0], ["Cu", "2c", "1/3", "2/3", 0], ["Zn", "3g", 0.5, 0, 0.5]]}}, "values": {"formation_energy_eV_per_atom": -0.185, "energy_above_hull_meV_per_atom": 23, "cohesive_energy_eV_per_atom": 3.28, "band_gap_eV": 0.0, "states_at_fermi_level_per_eV_per_atom": 0.3, "unenhanced_sommerfeld_coefficient_mJ_per_K2_per_mol_of_atoms": 0.7, "density_g_per_cm3": 9.71, "volume_Å3_per_atom": 14.3, "magnetic_order": "none", "formation_energy_with_spin_orbit_eV_per_atom": -0.184, "band_gap_with_spin_orbit_eV": 0.0, "states_at_fermi_level_with_spin_orbit_per_eV_per_atom": 0.3, "dimensions_of_bonding": 3, "is_polar": false, "nearest_neighbours_Å": {"Zn–Zn": 2.46, "Cu–Zn": 2.49, "Hf–Cu": 2.84}, "neighbours": {"Hf": "6 Cu at 2.84 Å and 12 Zn at 3.20 Å", "Cu": "6 Zn at 2.49 Å, 3 Hf at 2.84 Å and 3 Cu at 2.84 Å", "Zn": "4 Zn at 2.46 Å, 4 Cu at 2.49 Å and 4 Hf at 3.20 Å [icosahedron]"}, "lowest_mixture_of_other_formulas": [{"formula": "Hf6Cu7Zn16", "space_group": "Fm-3m", "share_of_atoms": 0.676, "formation_energy_eV_per_atom": -0.238, "structure_is_from": "the Materials Project"}, {"formula": "Cu5Zn8", "space_group": "I-43m", "share_of_atoms": 0.163, "formation_energy_eV_per_atom": -0.126, "structure_is_from": "the Materials Project"}, {"formula": "HfCu4Zn", "space_group": "F-43m", "share_of_atoms": 0.161, "formation_energy_eV_per_atom": -0.169, "structure_is_from": "OQMD"}], "energy_above_that_mixture_meV_per_atom": 23}, "notes_on_the_results": {"notes": ["No lower state came from starting with parallel or opposed spins.", "Its electrons could fill whole bands, but these overlap the next by at least 1.45 eV."]}, "run_times": {"relaxation_and_ground_state": ["The learned potential PET-MAD, first guess at the structure, which DFT may not use (6 atoms): 11 s on 4 vCPUs (Intel Xeon).", "r²SCAN single point, 12 runs: from 4 s (6 atoms, 480 k-points, light settings) to 19 s (12 atoms, 216 k-points, spin-polarised, light settings) on 4 vCPUs, summing to 1.7 min.", "r²SCAN relaxation, 2 runs (6 atoms): 8 s (576 k-points, 6 steps) and 17 s (1,200 k-points, 4 steps) on 4 vCPUs.", "r²SCAN single point with band energies (6 atoms, 640 k-points, bands at 224 k-points): 10 s on 4 vCPUs (Intel Xeon).", "r²SCAN single point with density of states (6 atoms, 252 k-points, 2,016-point k-mesh for the density of states): 5 s on 4 vCPUs (Intel Xeon).", "r²SCAN+SOC single point with density of states (6 atoms, 252 k-points, 2,016-point k-mesh for the density of states): 8 s on 16 vCPUs (AMD EPYC).", "Together these used 12 vCPU-minutes."]}}